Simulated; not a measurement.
{"formula": "Sr2PtZn7", "space_group": "P-4m2", "property": "electric field gradients and quadrupole couplings", "method": {"name": "r²SCAN", "program": "dft", "known_error": "These runs use's own PAW data, which differ from the ground state's."}, "notes": ["The gradients are for atoms at rest. Vzz is the tensor's principal value of largest size. A coupling is the size of eQVzz/h, for the isotope's tabulated quadrupole moment Q (Stone, IAEA, INDC(NDS)-0833, 2021). A site's number counts its element's sites in the structure's order.", "Spin–orbit coupling is left out, which can move the gradients at and beside Pt. In our tests it moved some heavy elements' by next to nothing, and Bi's in Bi₂Se₃ by over half.", "We haven't compared a gradient at Pt with measurement, so the known error doesn't cover it."], "caution": "Some of these results are doubtful; see the notes after them.", "values": {"sites": {"Sr": {"Vzz_1e21_V_per_m2": 0.32, "asymmetry": 0.91, "isotope": "87Sr", "quadrupole_coupling_size_MHz": 2.35, "highest_NQR_line_MHz": 0.364}, "Pt": {"Vzz_1e21_V_per_m2": 3.48, "asymmetry": 0.0, "Vzz_axis": "along c"}, "Zn1": {"Vzz_1e21_V_per_m2": null}, "Zn2": {"Vzz_1e21_V_per_m2": -0.89, "asymmetry": 0.0, "isotope": "67Zn", "quadrupole_coupling_size_MHz": 2.63, "highest_NQR_line_MHz": 0.79}, "Zn3": {"Vzz_1e21_V_per_m2": -1.34, "asymmetry": 0.0, "isotope": "67Zn", "quadrupole_coupling_size_MHz": 3.94, "highest_NQR_line_MHz": 1.18}, "Zn4": {"Vzz_1e21_V_per_m2": null}, "Zn5": {"Vzz_1e21_V_per_m2": 3.03, "asymmetry": 0.05, "isotope": "67Zn", "quadrupole_coupling_size_MHz": 8.95, "highest_NQR_line_MHz": 2.68}}}, "structure": {"cell": {"a": 4.298, "c": 10.719}, "sites": [["Sr", "2g", 0, 0.5, 0.2467], ["Pt", "1a", 0, 0, 0], ["Zn", "1b", 0.5, 0.5, 0], ["Zn", "1c", 0.5, 0.5, 0.5], ["Zn", "1d", 0, 0, 0.5], ["Zn", "2g", 0, 0.5, 0.6294], ["Zn", "2g", 0, 0.5, 0.8712]], "relaxed_in": "r²SCAN", "starting_structure": "a calculated one from the Alexandria database"}, "ground_state": {"method": "r²SCAN", "program": "dft", "energy_above_hull_meV_per_atom": 58, "magnetic_order": "none"}, "notes_on_the_results": {"notes": ["In 10²¹ V/m², Vzz comes out as −0.02 (asymmetry 0.00) at Zn1 and −0.36 (asymmetry 0.13) at Zn4. That isn't given as a value, since it changes much with the k-points.", "At Pt, a coarser mesh of k-points changes the gradient by 22%.", "By Löwdin's projections in the DFT code, Pt's d orbitals hold 9.35 electrons, and dxy + dx²−y² − (dxz + dyz)/2 − dz² is −0.02, with z along the axis of Vzz. These counts move charge from anions to cations, so they compare only between sites with like neighbours, and to about 0.03 electron. A positive imbalance makes Vzz more positive, but uneven p orbitals, which aren't counted, often outweigh it.", "The gradient at Pt is what is left of large parts that cancel.", "At Sr, Zn2, Zn3 and Zn5, a coarser mesh of k-points may change the gradient by up to a quarter, or by 0.04 × 10²¹ V/m² where it is small.", "Where the asymmetry is near 1, Vzz's sign and axis say little."]}, "run_times": {"this_property": ["r²SCAN single point with electric field gradients (10 atoms, 1,960 k-points): 57 s on 4 vCPUs (Intel Xeon).", "r²SCAN single point with electric field gradients on a coarser k-mesh as a check (10 atoms, 968 k-points): 29 s on 4 vCPUs (Intel Xeon).", "r²SCAN single point (10 atoms, 432 k-points): 32 s on 4 vCPUs (AMD EPYC).", "Together these used 7.9 vCPU-minutes."]}}